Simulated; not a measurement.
{"formula": "MnSi", "space_group": "P2_13", "property": "relaxed structure and ground state", "method": {"name": "optB86b-vdW", "program": "VASP 6.6.1", "in_general": "The crystal is relaxed with density functional theory in VASP, a plane-wave PAW code, using optB86b-vdW, a nonlocal van der Waals functional, with spin. DFT starts from a learned potential's guess (PET-MAD or PET-OMat) where that lies near the starting structure, and from the starting structure too where the guess goes far. A few collinear magnetic orders are tried wherever a moment survives, and the relaxation keeps the starting symmetry unless such an order lowers it. All this is at 0 K, for perfectly ordered crystals, without zero-point energy, spin–orbit coupling or a Hubbard U. VASP gives the energies, forces and stresses, and our own optimiser moves the atoms and the cell, with the stress corrected for the finite cutoff.", "caveats": ["This functional's exchange is a GGA's, which makes a magnetic insulator's gap far too narrow, or closes it. In our test rev-vdW-DF2 gave NiCl₂ 1.0 eV, where HSE06 gave 4.2."]}, "notes": ["This functional's exchange is a GGA's, which makes a magnetic insulator's gap far too narrow, or closes it. In our test rev-vdW-DF2 gave NiCl₂ 1.0 eV, where HSE06 gave 4.2."], "structure": {"cell": {"a": 4.502}, "sites": [["Mn", "4a", 0.1135, 0.1135, 0.1135], ["Si", "4a", 0.405, 0.405, 0.405]], "relaxed_in": "optB86b-vdW", "starting_structure": "a measured one from the Crystallography Open Database", "before_relaxation": {"space_group": "P2_13", "cell": {"a": 4.556}, "sites": [["Mn", "4a", 0.1119, 0.1119, 0.1119], ["Si", "4a", 0.4038, 0.4038, 0.4038]]}}, "values": {"volume_Å3_per_atom": 11.41, "density_g_per_cm3": 6.04, "formation_energy_eV_per_atom": -0.461, "band_gap_eV": 0.0, "magnetic_order": "ferromagnetic", "net_spin_moment_μB_per_formula_unit": 0.96, "largest_atomic_spin_moment_μB": 0.96}, "measured": ["Measured at an unlisted temperature: a = 4.556 Å (Jørgensen and Rasmussen, Powder Diffraction, 1991; COD 9013972). The relaxed volume is 3.5% smaller. In the measured cell, the relaxed fractional coordinates put every atom within 0.02 Å of its measured place."], "notes_on_the_results": {"notes": ["Relaxed MnSi: space group P2_13, 8 atoms in the primitive cell, 11.41 Å³ per atom, 6.04 g/cm³", "Neighbours: Mn has 7 Si (1 at 2.27, 3 at 2.36 and 3 at 2.52 Å) and 6 Mn at 2.76 Å. Si has 7 Mn (1 at 2.27, 3 at 2.36 and 3 at 2.52 Å). The shortest Si–Si distance is 2.78 Å.", "Formation energy: −0.461 eV per atom, from antiferromagnetic γ-Mn (space group I4/mmm, not its usual form) and Si (space group Fd-3m).", "Magnetism: ferromagnetic, with a net moment of 0.96 μB per formula unit (μ₀M = 0.489 T). The moments within atomic spheres, whose radii are about 0.4 of each atom's shortest bond and so grow with it, are Mn 0.96, Si −0.04 μB.", "This is the lowest state found from 14 collinear starts. On the structure relaxed from parallel spins, rougher runs with fewer k-points give the states these energies in meV per Mn, by the share of Mn–Mn pairs that are opposed: parallel, 0; 1/3 at 2.76 Å, 2/3 at 4.10 Å and 2/3 at 4.32 Å, +27; 1/3 at 2.76 Å, 1/3 at 4.10 Å and 2/3 at 4.32 Å (0.5 to 1.0 μB on Mn), +29; 1/3 at 2.76 Å, 2/3 at 4.10 Å and 1/3 at 4.32 Å (0.6 to 1.0 μB on Mn), +30. With each relaxed and with the full k-points, the best other state lies 24 meV per Mn higher. The list leaves out further states, from +31 up.", "Band gap (optB86b-vdW): none, so it is a metal. The density of states at the Fermi level, averaged over about 0.1 eV, is 0.63 per eV per atom. Its spin polarisation is 48%, in favour of the minority spin. It is on the verge of being a half-metal, and isn't counted as one: the majority spin has a gap of 0.25 eV, with the Fermi level within 0.05 eV of its lower edge."]}, "run_times": {"this_calculation": ["VASP, optB86b-vdW single point, 11 runs (8 atoms): from 17 s (250 k-points, light settings) to 2.0 min (250 k-points, spin-polarised, light settings) on 16 vCPUs, summing to 12 min.", "VASP, optB86b-vdW single point, 12 runs (16 atoms, spin-polarised): from 70 s (5×5×5 k-mesh, light settings) to 7.1 min (432 k-points) on 32 vCPUs, summing to 44 min.", "The learned potential PET-OMat, finite-difference Hessian to precondition DFT's relaxation, 6 runs: from 10 s to 13 s (both of those: 8 atoms) on 4 vCPUs, summing to 72 s.", "VASP, optB86b-vdW relaxation, 3 runs (8 atoms, spin-polarised): from 2.2 min (250 k-points, 3 steps) to 15 min (250 k-points, 5 steps) on 16 vCPUs, summing to 21 min.", "VASP, optB86b-vdW relaxation, 3 runs (16 atoms, spin-polarised): from 7.0 min (5×5×5 k-mesh, 3 steps) to 17 min (120 k-points, 6 steps) on 32 vCPUs, summing to 32 min.", "VASP, optB86b-vdW single point with band energies (8 atoms, 864 k-points, bands at 141 k-points, spin-polarised): 3.5 min on 16 vCPUs (AMD EPYC).", "Together these used 50 vCPU-hours."]}}